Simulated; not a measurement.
{"formula": "UPtGa5", "space_group": "P4/mmm", "property": "surface energy and work function", "of": {"face": "(1 1 2)", "termination": "2 Ga, with UPtGa at 0.21 Å beneath it as cut"}, "method": {"name": "r²SCAN on a slab", "program": "dft", "known_error": "In our r²SCAN tests on four faces of Fe and Ni, work functions were 0.25 to 1.0 eV too low, and Fe's mean surface energy matched measurement; other magnets' are untested."}, "notes": ["The slab was started in the crystal's magnetic order, and no other was tried at the face.", "Its f electrons can settle in other orbitals than the crystal's, which isn't checked directly. In our tests that moved a metal's surface energy by about 0.1 J/m², and made an oxide's far too high.", "The surface stress is rough: in our test on one face of a metal, it went from 0.8 to 1.9 N/m with the mesh and the thickness.", "The moments are sizes, for each element's outermost atoms, however deep those lie. Each is within a sphere whose radius is about 0.4 of its atom's shortest bond, so a change in that bond at the face changes the value by that alone.", "The cut breaks 17.8 Ga–Ga (2.79 to 3.06 Å), 10.7 U–Ga (2.97 to 3.06 Å) and 7.1 Pt–Ga (2.57 Å) bonds per nm², for the two new faces together.", "The slab is bare and stoichiometric. A learned potential (PET-OMat) chose its cut and starting positions, from which r²SCAN relaxed it. A reconstruction may have been missed, and no other thickness was tried.", "The values leave out spin–orbit coupling.", "The remaining notes are on the crystal's structure and ground state.", "A partly filled 5f shell has several states in r²SCAN, and a calculation can end in one that is up to 0.1 eV per atom above the lowest, with another gap and another ranking of the magnetic orders. In our tests, r²SCAN's volumes for metals with moments on uranium ran from 4% too small to 7% too large.", "DFT can miss strong correlation in the 5f bands of uranium, so the real states at the Fermi level may be quite different.", "r²SCAN can give a metal moments that are too large, or that the real one lacks, and can choose the wrong order."], "caution": "Some of these results are doubtful; see the notes after them.", "values": {"surface_energy_J_per_m2": 1.16, "work_function_eV": 4.22, "tensile_surface_stress_averaged_over_directions_N_per_m": 1.5, "outer_atoms_move_out_from_slab_middle_A": {"Ga": 0.09}, "moment_within_spheres_of_topmost_atoms_μB": {"U": 2.44}, "their_moment_within_spheres_in_the_crystal_μB": {"U": 2.18}}, "structure": {"cell": {"a": 4.327, "c": 6.873}, "sites": [["U", "1a", 0, 0, 0], ["Pt", "1b", 0, 0, 0.5], ["Ga", "1c", 0.5, 0.5, 0], ["Ga", "4i", 0, 0.5, 0.297]], "relaxed_in": "r²SCAN", "starting_structure": "a calculated one from the Materials Project", "slab": {"atoms": 70, "thickness_A": 11.4, "surface_cell": {"a": 6.12, "b": 18.41, "gamma": 90.0}}}, "ground_state": {"method": "r²SCAN", "program": "dft", "energy_above_hull_meV_per_atom": 0, "magnetic_order": "antiferromagnetic"}, "notes_on_the_results": {"notes": ["Those differ slightly, which adds to the error of any difference between the runs, and can by itself fail a check.", "The remaining notes are on the crystal's structure and ground state.", "The ground state's moments on uranium are the spins alone, without the orbital moments that spin–orbit coupling brings. The real moments on uranium, and their order, may be quite different, and in many such metals they vanish."]}, "run_times": {"this_property": ["The learned potential PET-OMat, first guess at the structure, which DFT may not use (14 atoms): 9 s on 4 vCPUs (AMD EPYC).", "The learned potential PET-OMat, screening and relaxations of candidate slabs, 3 runs (at most 96 atoms): from 31 s (1 face) to 3.9 min (12 faces) on 16 vCPUs, summing to 5.8 min.", "r²SCAN relaxation in a fixed cell, with its SCF unconverged (70 atoms, 12 k-points, spin-polarised, cell with vacuum): 62 min on 16 vCPUs (Intel Xeon).", "r²SCAN relaxation in a fixed cell (70 atoms, 12 k-points, spin-polarised, cell with vacuum, 7 steps): 4.9 h on 32 vCPUs (Intel Xeon).", "r²SCAN relaxation in a fixed cell, 2 runs (spin-polarised, cell with vacuum, 5 steps): 6.9 min (28 atoms, 36 k-points) and 11 min (42 atoms, 25 k-points) on 16 vCPUs.", "r²SCAN single point (70 atoms, 27 k-points, spin-polarised, cell with vacuum): 73 min on 32 vCPUs (Intel Xeon).", "r²SCAN single point, 2 runs (spin-polarised, cell with vacuum): 4.0 min (28 atoms, 81 k-points) and 18 min (42 atoms, 49 k-points) on 16 vCPUs.", "r²SCAN single point, 4 runs (spin-polarised): from 67 s (28 atoms, 81 k-points, cell with vacuum) to 2.5 min (14 atoms, 810 k-points) on 16 vCPUs, summing to 7.1 min.", "r²SCAN relaxation in a fixed cell (28 atoms, 36 k-points, spin-polarised, cell with vacuum, 6 steps): 59 s on 16 vCPUs (Intel Xeon).", "Together these used 226 vCPU-hours.", "These runs were for 4 cuts of its faces together."]}}